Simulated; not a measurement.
{"formula": "NiInS2", "space_group": "Cc", "property": "relaxed structure and formation energy", "method": {"name": "r²SCAN", "program": "dft", "known_error": "On magnetic metals in our tests, it missed measured formation enthalpies by 0.08 eV per atom and volumes by 2% on average. Its competing phases and elements may have used any of our builds. Put on one zero, their energies agreed within 0.13 meV per atom in nine of ten, but about one magnetic run in fifty ended in another state."}, "notes": ["A learned potential took the relaxation's first steps, and DFT finished it. No distortion of lower symmetry was looked for, except any that an order of spins or orbitals brings, so the crystal may be unstable against one.", "The hull is built from a list of measured and predicted phases of these elements, in the same method. Most of those were relaxed by a learned potential and then loosely by DFT, which in a few left the potential's cell as it was.", "In our tests the cohesive energies of 22 transition metals missed by 0.4 eV per atom on average, and a compound carries its elements' errors in proportion.", "The states at the Fermi level are averaged over about 0.1 eV.", "A label such as S1 counts that element's sites, in the structure's order.", "Our list of phases has no other structure of this formula, so none was compared.", "Without a U, r²SCAN can turn an insulating sulfide or selenide with moments into a metal, as r²SCAN did GaV₄S₈ in our tests, though most such metals had no gap in HSE06 either.", "r²SCAN can give a metal moments that are too large, or that the real one lacks, and can choose the wrong order."], "values": {"formation_energy_eV_per_atom": -0.54, "energy_above_hull_meV_per_atom": 84, "cohesive_energy_eV_per_atom": 3.78, "band_gap_eV": 0.0, "states_at_fermi_level_per_eV_per_atom": 0.2, "unenhanced_sommerfeld_coefficient_mJ_per_K2_per_mol_of_atoms": 0.48, "density_g_per_cm3": 4.79, "volume_Å3_per_atom": 20.6, "magnetic_order": "ferromagnetic", "kind_of_order_is_decided_in_this_method": true, "net_moment_μB_per_formula_unit": 1.0, "dimensions_of_bonding": 3, "is_polar": true, "nearest_neighbours_Å": {"Ni–S": 2.25, "In–S": 2.51}, "neighbours": {"Ni": "4 S (3 at 2.25 and 1 at 2.28 Å) [NiS₄ tetrahedron, angles 102 to 118°]", "In": "4 S (3 at 2.51 and 1 at 2.52 Å) [InS₄ tetrahedron, angles 106 to 117°]", "S1": "2 Ni at 2.25 Å (113° apart) and 2 In at 2.51 Å", "S2": "2 Ni at 2.25 and 2.28 Å (123° apart) and 2 In at 2.51 and 2.52 Å"}, "shortest_distances_of_other_pairs_Å": {"Ni–Ni": 3.76, "Ni–In": 3.76, "In–In": 3.83}, "lowest_mixture_of_other_formulas": [{"formula": "In2S3", "space_group": "I4_1/amd", "share_of_atoms": 0.556, "formation_energy_eV_per_atom": -0.767, "structure_is_from": "the Materials Project"}, {"formula": "Ni3S2", "space_group": "R32", "share_of_atoms": 0.347, "formation_energy_eV_per_atom": -0.432, "structure_is_from": "the Materials Project"}, {"formula": "Ni3In2S2", "space_group": "R-3m", "share_of_atoms": 0.097, "formation_energy_eV_per_atom": -0.488, "structure_is_from": "the Materials Project"}], "energy_above_that_mixture_meV_per_atom": 84}, "structure": {"cell": {"a": 7.892, "b": 7.665, "c": 6.664, "beta": 125.18}, "sites": [["Ni", "4a", 0, 0.1134, 0], ["In", "4a", 0.0093, 0.3771, 0.5014], ["S", "4a", 0.1221, 0.1101, 0.7673], ["S", "4a", 0.1542, 0.348, 0.2521]], "relaxed_in": "r²SCAN", "before_relaxation": {"source": "a calculated one from the Alexandria database", "space_group": "I-42d", "cell": {"a": 5.524, "c": 10.956}, "sites": [["Ni", "4a", 0, 0, 0], ["In", "4b", 0, 0, 0.5], ["S", "8d", 0.1985, 0.25, 0.125]]}}, "notes_on_the_results": {"notes": ["The crystal's relaxation began in space group I-42d with 8 atoms in the primitive cell, and didn't keep that symmetry.", "Through its 4 S, Ni shares corners with 4 Ni (Ni–S–Ni 113 to 123°) and 8 In. Through its 4 S, In shares corners with 8 Ni and 4 In (In–S–In 99 to 103°).", "The formation energy is relative to ferromagnetic fcc Ni, tetragonal In and orthorhombic S₈.", "It has no gap, as the valence and conduction bands overlap, by at least 0.34 eV."]}, "run_times": {"relaxation_and_ground_state": ["The learned potential PET-OMat, first guess at the structure, which DFT may not use (8 atoms): 11 s on 4 vCPUs (AMD EPYC).", "r²SCAN single point, 7 runs (8 atoms): from 9 s (245 k-points, light settings) to 32 s (600 k-points, spin-polarised) on 4 vCPUs (AMD EPYC), summing to 2.1 min.", "r²SCAN single point, 13 runs (spin-polarised): from 16 s (16 atoms, 144 k-points, light settings) to 71 s (32 atoms, 108 k-points, light settings) on 16 vCPUs (AMD EPYC), summing to 6.2 min.", "r²SCAN relaxation, 5 runs (spin-polarised): from 11 s (8 atoms, 245 k-points, 5 steps) to 53 s (16 atoms, 120 k-points, 5 steps) on 16 vCPUs (AMD EPYC), summing to 3.0 min.", "r²SCAN single point with band energies, 4 runs (8 atoms, 600 k-points, spin-polarised): from 25 s (bands at 15 k-points) to 41 s (bands at 381 k-points) on 16 vCPUs (AMD EPYC), summing to 2.0 min.", "Together these used 3.1 vCPU-hours."]}}